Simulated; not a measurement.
{"formula": "V2CrAl", "space_group": "P4/mmm", "property": "plasma frequency and Fermi velocity", "method": {"name": "r²SCAN", "program": "The DFT code and BoltzTraP2 26.3.1", "known_error": "In our tests on 28 metals, its plasma frequencies missed the measured ones by 13% in the median and were mostly too high, most of all in the magnets Fe and FeSn, at 1.7 and 2.6 times the measured."}, "notes": ["BoltzTraP2 interpolated the bands from 455 irreducible k-points. The sums over the Fermi surface are at 300 K, without spin–orbit coupling. The plasma frequency is Drude's, unscreened. All electrons are taken to have one mean free path λ, which isn't calculated. Correlations that make electrons heavier are left out.", "These are the figures of the magnetic order that is given, and can change much with that order.", "The remaining notes are on the crystal's structure and ground state.", "r²SCAN puts the magnetic metals Cr, Fe and Co too low in energy beside many of their compounds, so one that has been made can seem unstable, most of all where that element is among its competing phases.", "r²SCAN can give a metal moments that are too large, or that the real one lacks, and can choose the wrong order.", "r²SCAN's large moments on V made several metals' volumes over 5% too large in our tests."], "values": {"plasma_frequency_eV": 2.23, "rms_fermi_velocity_1e5_m_per_s": 2.49, "resistivity_times_mean_free_path_1e-16_ohm_m2": 27.8, "lowest_plasma_frequency_eV": 0.69, "highest_plasma_frequency_eV": 2.68, "resistivity_times_mean_free_path_along_best_axis_1e-16_ohm_m2": 19.2, "resistivity_times_mean_free_path_along_worst_axis_1e-16_ohm_m2": 259}, "structure": {"cell": {"a": 3.085, "c": 5.811}, "sites": [["V", "2g", 0, 0, 0.2311], ["Cr", "1c", 0.5, 0.5, 0], ["Al", "1d", 0.5, 0.5, 0.5]], "relaxed_in": "r²SCAN", "starting_structure": "a calculated one from the Alexandria database"}, "ground_state": {"method": "r²SCAN", "program": "dft", "energy_above_hull_meV_per_atom": 102, "magnetic_order": "antiferromagnetic"}, "notes_on_the_results": {"notes": ["The plasma frequency is 2.68 eV in the ab plane and 0.69 along c, with a root mean square of 2.23. On their own k-mesh, these sums have 0.42 states per eV and atom at the Fermi level.", "The resistivity times λ is 19.2 × 10⁻¹⁶ Ω m² in the ab plane and 259 along c, with a harmonic mean of 27.8."]}, "run_times": {"this_property": ["r²SCAN single point with band energies, 5 runs (8 atoms, 1,936 k-points, spin-polarised): from 16 s (bands at 180 k-points) to 19 s (bands at 320 k-points) on 16 vCPUs, summing to 91 s.", "BoltzTraP2, band interpolation and Boltzmann transport, 3 runs (8 atoms, 12 bands): from 6 s (84 irreducible k-points) to 9 s (180 irreducible k-points) on 4 vCPUs (AMD EPYC), summing to 23 s.", "Together these used 26 vCPU-minutes."]}}